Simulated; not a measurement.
{"formula": "Cs7Au5O2", "space_group": "Immm", "property": "relaxed structure and formation energy", "method": {"name": "r²SCAN", "program": "our DFT code", "known_error": "On alloys and other crystals with few anions or none in our tests, it missed measured formation enthalpies by 0.05 eV per atom and volumes by 1.5% on average. Its competing phases and elements may have used one too. Put on one zero, their energies agreed within 0.13 meV per atom in nine of ten, but about one magnetic run in fifty ended in another state."}, "notes": ["A learned potential took the relaxation's first steps, and DFT finished it. No distortion of lower symmetry was looked for, except any that an order of spins or orbitals brings, so the crystal may be unstable against one.", "The values with spin–orbit coupling rest on a further run, with no atom moved. All the others leave it out. In our tests on six compounds, our DFT code and VASP differed by 0.01 eV per atom on average in the coupling's effect on the formation energy.", "The hull is built from a list of measured and predicted phases of these elements, in the same method. Most of those were relaxed by a learned potential and then loosely by DFT, which in a few left the potential's cell as it was.", "In our tests the cohesive energies of 22 transition metals missed by 0.4 eV per atom on average, and a compound carries its elements' errors in proportion.", "A label such as Cs1 counts that element's sites, in the structure's order.", "The formation energy is relative to bcc Cs, fcc Au and O₂ molecules.", "Our list of phases has no other structure of this formula, so none was compared.", "In an intermetallic compound, boride, carbide or silicide of a transition metal, the gap in r²SCAN can be too wide as well as too narrow.", "With spin–orbit coupling a gap in r²SCAN is usually too narrow, so it needn't be nearer the real one than the gap without."], "values": {"formation_energy_eV_per_atom": -0.701, "energy_above_hull_meV_per_atom": 0, "cohesive_energy_eV_per_atom": 2.67, "band_gap_eV": 1.06, "gap_is_direct": false, "least_direct_gap_eV": 1.13, "density_g_per_cm3": 6.44, "volume_Å3_per_atom": 35.86, "magnetic_order": "none", "formation_energy_with_spin_orbit_eV_per_atom": -0.665, "band_gap_with_spin_orbit_eV": 0.96, "least_direct_gap_with_spin_orbit_eV": 1.02, "dimensions_of_bonding": 3, "is_polar": false, "nearest_neighbours_Å": {"Au–O": 2.01, "Cs–O": 2.82, "Cs–Au": 3.6}, "neighbours": {"Cs1": "2 O at 2.82 Å (180° apart) and 4 Au at 3.93 Å", "Cs2": "2 O at 3.01 Å (180° apart) and 6 Au (2 at 3.63, 2 at 3.78 and 2 at 3.80 Å)", "Cs3": "1 O at 2.91 Å, 7 Au at 3.60 to 4.07 Å and 1 Cs at 3.97 Å", "Au1": "2 O at 2.01 Å (180° apart)", "Au2": "8 Cs (2 at 3.68, 4 at 3.70 and 2 at 3.80 Å)", "Au3": "10 Cs at 3.78 to 4.07 Å", "O": "1 Au at 2.01 Å and 5 Cs (1 at 2.82, 2 at 2.91 and 2 at 3.01 Å) [OAuCs₅ octahedron]"}, "lowest_mixture_of_other_formulas": [{"formula": "Cs6Au4O", "space_group": "P4/mnc", "share_of_atoms": 0.599, "formation_energy_eV_per_atom": -0.594, "structure_is_by_analogy": true}, {"formula": "Cs3AuO2", "space_group": "P2_1/c", "share_of_atoms": 0.265, "formation_energy_eV_per_atom": -1.136, "structure_is_from": "the Materials Project"}, {"formula": "Cs3Au7", "space_group": "Cmmm", "share_of_atoms": 0.136, "formation_energy_eV_per_atom": -0.313, "structure_is_by_analogy": true}], "energy_above_that_mixture_meV_per_atom": -1}, "measured": ["Measured at an unlisted temperature: a = 5.999 Å, b = 9.572 Å and c = 17.261 Å (Mudring and Jansen, Zeitschrift für anorganische und allgemeine Chemie 628, 2200, 2002; COD 1510553). The relaxed volume is 1.3% larger. In the measured cell, the relaxed fractional coordinates put every atom within 0.12 Å of its measured place. One Cs atom's 2 nearest O in the measured crystal lie at a mean of 2.68 Å, and in the relaxed one the same atoms lie at a mean of 2.82 Å. One Au atom's 2 nearest O in the measured crystal lie at a mean of 2.11 Å, and in the relaxed one the same atoms lie at a mean of 2.01 Å. Either the calculation or the measurement may be at fault, since published coordinates are often much less sure than the cell.", "Measured: volume 35.40 Å³/atom (diffraction)."], "structure": {"cell": {"a": 6.03, "b": 9.663, "c": 17.235}, "sites": [["Cs", "2a", 0, 0, 0], ["Cs", "4h", 0, 0.2093, 0.5], ["Cs", "8l", 0, 0.2801, 0.1687], ["Au", "2d", 0.5, 0, 0.5], ["Au", "4i", 0, 0, 0.3133], ["Au", "4j", 0.5, 0, 0.1467], ["O", "4g", 0, 0.2918, 0]], "relaxed_in": "r²SCAN", "before_relaxation": {"source": "a measured one from the Crystallography Open Database", "space_group": "Immm", "cell": {"a": 5.999, "b": 9.572, "c": 17.261}, "sites": [["Cs", "2a", 0, 0, 0], ["Cs", "4h", 0, 0.211, 0.5], ["Cs", "8l", 0, 0.278, 0.166], ["Au", "2d", 0.5, 0, 0.5], ["Au", "4i", 0, 0, 0.307], ["Au", "4j", 0.5, 0, 0.152], ["O", "4g", 0, 0.28, 0]]}}, "notes_on_the_results": {"notes": ["The relaxed crystal is itself among the listed phases, one from the Materials Project, and the Materials Project or the COD lists a sample in its space group.", "No moments survive from a start with parallel spins.", "The band gap is indirect, from the zone-boundary point k = (0, 0.5, 0.5) to the zone-boundary point k = (0, 0, 1). The least direct gap lies at the zone-boundary point k = (0, 0, 1). Here k is in the reciprocal axes of the conventional cell."]}, "run_times": {"relaxation_and_ground_state": ["Our DFT code, r²SCAN single point, 2 runs (14 atoms): 11 s (16 k-points) and 20 s (24 k-points, spin-polarised) on 4 vCPUs (AMD EPYC).", "Our DFT code, r²SCAN relaxation (14 atoms, 24 k-points, 5 steps): 23 s on 4 vCPUs (AMD EPYC).", "Our DFT code, r²SCAN relaxation (14 atoms, 96 k-points, 2 steps): 10 s on 16 vCPUs (AMD EPYC).", "Our DFT code, r²SCAN single point with band energies (14 atoms, 24 k-points, bands at 46 k-points): 12 s on 16 vCPUs (AMD EPYC).", "Our DFT code, r²SCAN single point with band energies, 2 runs (14 atoms, 24 k-points): 21 s (bands at 10 k-points) and 23 s (bands at 23 k-points) on 4 vCPUs (AMD EPYC).", "Our DFT code, r²SCAN+SOC single point with band energies, 2 runs (14 atoms, 16 k-points): 12 s (bands at 11 k-points) and 19 s (with a search for the band edges over many further k-points) on 16 vCPUs (AMD EPYC).", "Together these used 21 vCPU-minutes."]}}